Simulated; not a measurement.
{"step": "COOH* → CO2* + H*", "face": "η₂-CuAl(001)", "about": "Part of a network of reactions for the thermal atomic layer deposition of CuAl on itself. The slab was cut from the crystal at rev-vdW-DF2's lattice (a = 12.064, b = 4.085, c = 6.914 Å), and is 11.3 Å thick, with its lowest 70% of atoms held and Al and Cu outermost. That cell is monoclinic, with β = 124.9°. In rev-vdW-DF2 it had the lowest surface energy of 43 endings of 6 low-index faces that aren't polar, each in its smallest cell, at chemical potentials midway between those of the film's equilibria with its two neighbouring solids. In rev-vdW-DF2's tests of this slab with Cl, CO and an adatom, a finer k-mesh than the energies' moved an energy of adsorption by up to 0.02 eV (1.6%), a wider cell (where the site was the same) by 0.01 eV (1.1%), and more held layers by 0.05 eV (3.6%), where the percentages are of those energies' mean size. The film is taken to be this form of the crystal, though it may grow in another, or be amorphous.", "method": "Plane-wave PAW DFT in our DFT code. rev-vdW-DF2 made the structures and vibrations, from starts that learned potentials proposed, and r²SCAN+rVV10, optB88-vdW and RPBE are single points on those structures. optB88-vdW is close kin to rev-vdW-DF2, so their agreement shows little, and RPBE has no dispersion, so it binds large fragments too weakly. A star marks what is adsorbed. Each fragment is alone in its cell on a clean face, where a film that grows is crowded and rough. Energies are electronic, with no zero-point energy unless they say so. The slab is Al60Cu55, with its lowest 80 atoms held, in a cell of 1.23 nm² by 27.5 Å, with a dipole correction. Its k-mesh is 2×2 shifted for structures and 3×3 shifted for energies, which are extrapolated from a Gaussian smearing of 0.2 eV. Each energy had a search for lower electronic states. rev-vdW-DF2's also tested for a magnet, and the other methods have spin only where it found one. Wavenumbers are with the slab held still, so by the reduced mass the stretch of a bond to one of its atoms is too low, by up to about half where that atom is much the lighter. Reactants and products are each at their lowest found, and apart, from runs that aren't among those timed here. Atoms count as bonded within 1.22 times the sum of their covalent radii plus 0.1 Å, and hollows of different stacking aren't told apart.", "search": "The learned potential PET-MAD began 18 scans and 40 guesses with the bonds half made, and refined the lowest, which it also tried at 24 other places. Another learned potential climbed from 32 copies of the lowest tops. DFT tried 3 of the lowest paths, and a lower one may exist. Moves between sites and conformers are taken to be faster than the step. One calculator jumped between all these structures, which is the likely cause of any warning on its trajectory's energy.", "known_errors": ["Against 15 barriers of small molecules on Ru, Rh, Ir and NiAl, derived from measurements (three are those of functionals that match molecular beams, one of them RPBE), the mean absolute error was 0.41 eV (46% of the mean size) in rev-vdW-DF2, 0.50 (55%) in r²SCAN+rVV10, 0.35 (39%) in optB88-vdW and 0.16 (18%) in RPBE. On average rev-vdW-DF2 put the 7 from the gas 0.56 eV (77%) too low, the 5 splittings on the surface 0.29 eV (31%) too low and the 3 recombinations 0.28 eV (22%) too high. In rev-vdW-DF2, 29 differences between them of over 0.2 eV (0.87 on average) were 58% off, and 86% had the right sign. So rev-vdW-DF2 missed our pass mark (0.2 eV and 25%, with differences under 50% off and 85% right in sign). RPBE met it. Trends between faces are barely tested. No measured case had a halogen, a precursor or a large ligand, or was on Mo or a silicide.", "A random 162 steps were searched again on PET-MAD alone, about three times as hard and from another seed. In rev-vdW-DF2 its top was over 0.1 eV lower (about 14% of a typical barrier) in 24, and that much higher in 11. Only 10 of the lower ones were converged saddles that lead to the products, and those were at most 0.5 eV lower.", "As a test of the program alone, VASP made r²SCAN+rVV10 single points on the same structures for 1099 steps of smaller fragments without spin. Its barriers differed from our DFT code's by a mean 0.004 eV (0.6% of their mean size), and by at most 0.03."], "outcome": "The top is a saddle that was converged on DFT's forces, with a negative curvature along its mode. DFT relaxations from its two sides gave the structures before and after it. Those could stop at 0.05 eV/Å, so either may be a shelf and no true minimum.", "top_above_the_reactants_eV": {"rev-vdW-DF2": 0.98, "r²SCAN+rVV10": 1.08, "optB88-vdW": 0.99, "RPBE": 1.2, "range": "0.22 eV, 21% of their mean size (0.10 eV without RPBE)"}, "reaction_energy_eV": {"rev-vdW-DF2": -0.52, "r²SCAN+rVV10": -0.45, "optB88-vdW": -0.66, "RPBE": -0.31, "range": "0.35 eV, 72% of their mean size (0.21 eV without RPBE)", "signs": "agree"}, "rates": {"about": "By transition-state theory, at kT/h over the highest in free energy of the top and the two sides, with no tunnelling, diffusion or count of equivalent paths. Where two fragments meet, a constant is per site, and is to be multiplied by both coverages. The adsorbate's atoms vibrate harmonically on a rigid slab, with imaginary modes and those under 50 cm⁻¹ raised to that, which understates the entropy of what is loosely bound.", "°C": [200, 300, 400], "forward": {"rev-vdW-DF2_zero_point_change_to_the_top_eV": -0.2, "rev-vdW-DF2_prefactor_over_the_top_at_300_°C_per_s": "2.3e+12", "log10_rate_constant_per_s": {"rev-vdW-DF2": [4.0, 5.5, 6.5], "r²SCAN+rVV10": [2.9, 4.6, 5.8], "optB88-vdW": [3.8, 5.4, 6.4], "RPBE": [1.6, 3.5, 4.9], "range": [2.4, 2.0, 1.6], "range_without_RPBE": [1.1, 0.9, 0.7]}}, "backward": {"rev-vdW-DF2_zero_point_change_to_the_top_eV": -0.04, "rev-vdW-DF2_prefactor_over_the_top_at_300_°C_per_s": "7.7e+12", "log10_rate_constant_per_s": {"rev-vdW-DF2": [-2.6, 0.1, 2.1], "r²SCAN+rVV10": [-3.0, -0.2, 1.7], "optB88-vdW": [-4.3, -1.2, 0.9], "RPBE": [-2.8, 0.0, 1.9], "range": [1.7, 1.3, 1.2], "range_without_RPBE": [1.7, 1.3, 1.2]}}}, "in_rev-vdW-DF2": {"apart": {"COOH*": "O to 1 Al; C to 1 Al", "H*": "H to 1 Al", "CO2*": "O to 1 Al (×2); C to 1 Al"}, "along_the_path": {"before": {"eV_against_the_top_on_the_structures_mesh": -0.96, "parting_O3–H4_Å": 0.99, "bonded": "O to 1 Al; C to 1 Al"}, "top": {"eV_against_the_top_on_the_structures_mesh": 0.0, "parting_O3–H4_Å": 1.24, "bonded": "O to 1 Al (×2); C to 1 Al"}, "after": {"eV_against_the_top_on_the_structures_mesh": -1.11, "parting_O3–H4_Å": 3.03, "bonded": "O to 1 Al (×2); C to 1 Al; H to 1 Al and 1 Cu"}}, "at_the_top": {"bonds_to_the_slab_Å": {"O1–Al(s)": [1.88], "C2–Al(s)": [2.06], "O3–Al(s)": [2.14]}, "own_bonds_Å": {"O1–C2": 1.3, "C2–O3": 1.35, "O3–H4": 1.24}, "bader_charge_e": -1.51, "bader_charges_e": {"O1": -1.33, "C2": 0.75, "O3": -1.16, "H4": 0.23}, "work_function_eV": {"clean": 4.09, "with_it": 4.38}, "largest_move_of_a_slab_atom_Å": 0.4, "wavenumbers_cm-1": "1269i 136 236 251 275 331 510 686 965 1081 1176 1234", "structure_Å": "O1 0.00 0.00 1.75; C2 1.27 -0.14 1.52; O3 1.73 -1.37 1.82; H4 0.83 -2.13 1.45; Al(s) -1.01 -0.45 0.23; Al(s) 2.21 1.07 0.15; Al(s) 2.41 -2.45 0.11"}}, "run_times": ["a search for a fragment's poses with the learned potential PET-MAD (119 atoms): 600 s on 16 vCPUs (Intel Xeon).", "a search for a step's saddles with the learned potential PET-MAD (119 atoms): 1,171 s on 16 vCPUs (AMD EPYC).", "rev-vdW-DF2 search for a saddle and its ends in our DFT code, with the learned potential PET-MAD choosing the steps (119 atoms): 1,964 s on 16 vCPUs (AMD EPYC).", "rev-vdW-DF2 relaxation of a slab in our DFT code (115 atoms): 109 s on 16 vCPUs (Intel Xeon).", "rev-vdW-DF2 single point on a slab in our DFT code, with a search for lower electronic states, 3 runs (115 to 119 atoms): 61 to 696 s each on 16 vCPUs (Intel Xeon).", "r²SCAN+rVV10 single point on a slab in our DFT code, with a search for lower electronic states, 2 runs (115 to 119 atoms): 171 to 470 s each on 16 vCPUs (AMD EPYC, Intel Xeon).", "optB88-vdW single point on a slab in our DFT code, with a search for lower electronic states, 2 runs (115 to 119 atoms): 72 to 266 s each on 16 vCPUs (AMD EPYC, Intel Xeon).", "RPBE single point on a slab in our DFT code, with a search for lower electronic states, 2 runs (115 to 119 atoms): 43 to 72 s each on 16 vCPUs (AMD EPYC).", "searches for saddles and their ends with a learned potential, and not DFT (119 atoms): 33 s on one shared H100.", "rev-vdW-DF2 force constants of an adsorbate by finite differences in our DFT code (119 atoms): 620 s on 16 vCPUs (Intel Xeon)."]}